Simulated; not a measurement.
{"formula": "Sr2AcPaSb4", "space_group": "P2/m", "property": "band gap", "method": {"name": "HSE06, without phonons or spin–orbit coupling, but for the values that name the coupling", "program": "dft", "known_error": "In our three tests on gaps that end in an empty f level, HSE06 without spin–orbit coupling lay 0 to 1.1 eV above the measured optical gap."}, "notes": ["The change that spin–orbit coupling makes to the gap is from HSE06 made self-consistent with it.", "Coordinates of k are in the reciprocal axes of the conventional cell.", "The remaining notes are on the crystal's structure and ground state.", "Few compounds of Pa have been made, so a missing competing phase is likelier than usual.", "The ground state's two gaps alone don't show whether spin–orbit coupling has inverted the bands."], "caution": "Some of these results are doubtful; see the notes after them.", "values": {"band_gap_eV": 0.49, "gap_type": "indirect", "valence_top_at": "zone-boundary point k = (0.5, 0, −0.5)", "conduction_bottom_at": "Γ", "least_direct_gap_eV": 0.55, "least_direct_gap_at": "Γ", "band_gap_with_spin_orbit_eV": 0.36, "gap_type_with_spin_orbit": "direct, or nearly so", "least_direct_gap_with_spin_orbit_eV": 0.36}, "structure": {"cell": {"a": 8.056, "b": 4.651, "c": 8.053, "beta": 109.3}, "sites": [["Sr", "1a", 0, 0, 0], ["Sr", "1e", 0.5, 0.5, 0], ["Ac", "1f", 0, 0.5, 0.5], ["Pa", "1g", 0.5, 0, 0.5], ["Sb", "2m", 0.2678, 0, 0.7345], ["Sb", "2n", 0.2773, 0.5, 0.2752]], "relaxed_in": "r²SCAN+rVV10", "starting_structure": "a calculated one from the Alexandria database"}, "ground_state": {"method": "r²SCAN+rVV10", "program": "dft", "energy_above_hull_meV_per_atom": 33, "band_gap_eV": 0.41, "band_gap_with_spin_orbit_eV": 0.27, "magnetic_order": "none"}, "notes_on_the_results": {"notes": ["In so narrow a gap the coupling may have inverted the bands, which this calculation doesn't check."]}, "run_times": {"this_property": ["HSE06 single point with band energies (8 atoms, 54 k-points, bands at 7 k-points): 3.6 min on 32 vCPUs (Intel Xeon).", "HSE06 single point with band energies, 2 runs (8 atoms): 1.9 min (12 k-points, bands at 5 k-points) and 7.1 min (45 k-points, bands at 8 k-points) on 16 vCPUs (Intel Xeon).", "HSE06+SOC single point with band energies, 3 runs (8 atoms, 45 k-points): from 50 min (bands at 2 k-points) to 89 min (bands at 7 k-points) on 32 vCPUs (Intel Xeon), summing to 3.7 h.", "Together these used 122 vCPU-hours."]}}